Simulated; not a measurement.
{"formula": "ScAlSi2", "space_group": "I-4m2", "property": "optical response and colour of a metal", "method": {"name": "r²SCAN", "program": "dft", "known_error": "In our tests on 21 metals, its reflectance near 633 nm missed the measured one by 4 percentage points in the median, but by 19 to 28 in copper, TiN and AuAl₂, and in an earlier test by 38 in VN."}, "notes": ["The spectrum is that of independent particles, without local fields or spin–orbit coupling. The free electrons' damping isn't calculated, but taken as 0.1 eV. The transitions between bands are smeared by 0.1 eV, and their lifetimes, which would smooth peaks and dips, are left out.", "A reflectance is a flat surface's at normal incidence, and the colour is that of its mirror reflection in daylight. They and ε are means over polarisations. The film is free-standing and has that mean ε, and the sunlight is AM1.5G. The sphere is far smaller than the wavelength, and a value for a range is a mean over photon energy.", "The lowest plasmon is taken as the first energy at which ε₁ rises through zero with an ε₂ under 2, or under 5 if that zero is sharp. The strongest peak of energy loss can lie far higher. Over 8 eV ε₁ often grazes zero, so the plasmon can be many eV wide, and another zero could have counted. Its energy hasn't been tested against measurement."], "values": {"unscreened_plasma_energy_of_free_electrons_eV": 4.2, "least_unscreened_plasma_energy_over_polarisations_eV": 3.98, "polarisation_of_plasmon_and_onset": "along c", "lowest_plasmon_eV": 17.37, "interband_onset_eV": null, "reflectance_percent": {"450 nm": 66, "550 nm": 61, "633 nm": 64, "650 nm": 64}, "permittivity_at_633_nm": {"ε1": 2.3, "ε2": 40}, "interband_ε2": {"0.5 eV": 23, "0.75 eV": 44, "1 eV": 54, "1.25 eV": 41, "1.5 eV": 39, "2 eV": 39, "3 eV": 28, "5 eV": 8.7}, "colour_CIELAB": {"L*": 83, "a*": 2, "b*": -3, "C*": 4}, "sunlight_absorbed_by_an_opaque_piece_percent": 37, "daylight_through_a_10_nm_film_percent": 11, "width_of_hyperbolic_range_eV": 0.0, "absorption_of_a_small_sphere_in_water_um2_per_um3": {"400 to 700 nm": 7.2, "700 to 1350 nm": 2.7}, "mean_interband_ε2_from_800_to_2500_nm": 43}, "structure": {"cell": {"a": 3.787, "c": 8.77}, "sites": [["Sc", "2a", 0, 0, 0], ["Al", "2c", 0, 0.5, 0.25], ["Si", "2b", 0, 0, 0.5], ["Si", "2d", 0, 0.5, 0.75]], "relaxed_in": "r²SCAN", "starting_structure": "a calculated one from the Alexandria database"}, "ground_state": {"method": "r²SCAN", "program": "dft", "energy_above_hull_meV_per_atom": 148, "magnetic_order": "none"}, "notes_on_the_results": {"notes": ["The free electrons' plasma energy is 4.20 eV (4.0 across c and 4.6 along c). The plasmon is given for light polarised along c, where the crystal conducts best. That polarisation's ε₁ first rises through zero at 0.46 eV, but with an ε₂ of 41 that is too damped to count as a plasmon. The lowest zero that is sharp, or has little loss, is the plasmon at 17.37 eV.", "Up to 8 eV, the mean ε₂ of the transitions between bands has local peaks of 59 at 0.9 eV and 47 at 1.8 eV. For light polarised along c, the ε₂ of the transitions between bands is already over 1 at 0.3 eV, the lowest energy that is looked at, so no onset is given. A clear window, in which it stays under 1 just above the plasmon, is looked for only where the plasmon lies under 5 eV.", "At 633 nm, by axis, ε is 3.8 + 41i across c and −0.69 + 39i along c.", "The absorption of a small sphere of it in water has no strong, clear peak between 0.5 and 5 eV, but rises to 46 μm² per μm³ by 5 eV. The sphere's plasmon needs ε₁ near −3.5 and a small ε₂.", "From 1.81 eV to 2.00 eV, ε₁ is negative for one polarisation and positive for another, and that is the widest of several such stretches. But to count as hyperbolic it has to be larger in size than ε₂ in both, and no such range is 0.05 eV wide. Within that stretch it comes nearest at 1.92 eV, where ε is 4.6 + 43i across c and −1.1 + 40i along c."]}, "run_times": {"this_property": ["r²SCAN single point with independent-particle optics (4 atoms, 972 k-points, 486-point k-mesh for the optics, 37 bands, k·p interpolation between the k-points): 28 s on 4 vCPUs (Intel Xeon)."]}}